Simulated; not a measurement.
{"material": "ZrNi₃ on CdZnTe₂(110)", "family": "metallic compounds on III–V and II–VI semiconductors", "design": {"semiconductor": "CdZnTe2", "face": "(110)", "contact": "ZrNi3"}, "name": "ZrNi₃ on CdZnTe₂(110)", "semiconductor": "CdZnTe2", "semiconductor_face": "(110)", "contact": "ZrNi3", "contact_structure": "relaxed from COD 1523228", "contact_space_group": "P6_3/mmc", "spin": "none, so any magnetic order is left out", "terminating_element": null, "segregated_element": null, "method": "Periodic cells of alternating semiconductor and contact, each with two interfaces and its own orientation of the contact, which takes the strain. The learned potential PET-MAD chose each cell's endings and arrangement. Our DFT code then relaxed all but the semiconductor's middle in r²SCAN (PAW, 480 eV). A barrier joins r²SCAN's Fermi level to the bulk's HSE06 band edges through the electrostatic potential in that middle, with spin–orbit coupling in the valence edge. It and the interface energy are means of the cell's two interfaces. The interface energy is against the bulk semiconductor and the strained contact, whose strain energy is the learned potential's, at the chemical potentials given, which are in the middle of any range that is left free, and against the pure element for any added atoms. That with no reservoir has each cell at the potentials that favour it least, of those that the two crystals allow with the difference between the two mixed elements held as given. A relaxation has settled once its forces are under 0.12 eV/Å and the next step promises under 0.03 eV, or once they are under 0.35 eV/Å and two steps have gained under 0.03 eV.", "check_against_measurements": {"summary": "This method failed its comparison with measurements on such contacts. Against 47 published barriers of cleanly laid contacts on III–V crystals, nearly all pure metals and two on an antimony-covered face, it was 0.30 eV off (root mean square), and 0.19 eV too low on average. The difference between two contacts on one crystal was 0.22 eV off, which is worse than the 0.17 eV of predicting none, though the difference between two semiconductors under one metal did beat that. These compounds, the ordered alloys and interface energies are unchecked. So these values are this method's, and aren't known to be a real contact's.", "properties": {}}, "notes": ["every interface is clean and at 0 K; the search lets the outer 3 to 4 Å of each crystal mix, which for a reactive metal can take up most or all of the contact, as that may be only 11 Å thick", "the search is short and can miss the lowest arrangement, and the barriers have no image lowering or band bending", "the k-mesh is shifted to leave out the zone's centre, so states at a band's very edge aren't sampled; a negative barrier means that the Fermi level lies in the band, and its size is rough", "VASP supplied the band edges' small steps from the k-mesh to the true extrema, and the spin–orbit shift", "the two mixed elements' chemical potentials differ as the energies of formation of CdTe and ZnTe do, or as nearly as the contact allows", "CdZnTe₂ is an ordered crystal, which stands for the alloy with equal parts", "a parent compound's calculated gap is 0.2 to 0.4 eV too narrow, so this crystal's is probably narrower than the real alloy's", "the comparison with measurements above has no II–VI crystal; in a separate one, electron barriers on ZnS, ZnTe and CdTe were nearly 0.4 eV too low"], "caution": "Some of these results are doubtful; see the notes after them.", "electron_barrier_eV": 0.27, "hole_barrier_eV": 1.2, "hse06_band_gap_eV": 1.48, "interface_energy_J_per_m2": 0.94, "interface_energy_with_no_reservoir_J_per_m2": 1.26, "values_are": "means over the cells", "cells_without_a_result": 0, "barrier_standard_error_eV": 0.1, "barrier_standard_error_is": "from the 0.14 eV by which such a contact's cells usually scatter", "chemical_potentials_against_the_elements_eV": {"Cd": -0.56, "Zn": -0.56, "Te": -0.56, "Zr": -0.89, "Ni": -0.3}, "cells": [{"contact_face": "(11-20)", "contact_strains_percent": [-0.4, -2.1], "area_angstrom2": 114.0, "formula": "Cd24Ni95Te54Zn26Zr36", "electron_barrier_eV": 0.31, "hole_barrier_eV": 1.17, "interface_energy_J_per_m2": 0.97, "k_mesh": [4, 2, 1], "largest_force_eV_per_angstrom": 0.079, "relaxation_settled": true, "thickest_mixed_layer_angstrom": 0.0, "contact_atoms": 131, "contact_atoms_over_3.6_angstrom_from_the_semiconductors": 91, "structure_from_the_learned_potential": {"lattice_angstrom": [[8.936, 0.0, 0.0], [0.0, 12.753, 0.0], [-4.046, -0.5, 43.725]], "species": ["Ni", "Ni", "Zr", "Zr", "Ni", "Ni", "Ni", "Ni", "Zr", "Zr", "Zr", "Zr", "Ni", "Ni", "Ni", "Ni", "Ni", "Ni", "Ni", "Ni", "Ni", "Ni", "Ni", "Ni", "Zr", "Zr", "Ni", "Ni", "Zr", "Zr", "Ni", "Ni", "Zr", "Zr", "Ni", "Ni", "Te", "Te", "Zn", "Zn", "Te", "Te", "Zn", "Zn", "Te", "Te", "Te", "Te", "Cd", "Cd", "Te", "Te", "Cd", "Cd", "Zn", "Te", "Zn", "Te", "Zn", "Te", "Zn", "Te", "Te", "Cd", "Te", "Cd", "Te", "Cd", "Te", "Cd", "Zn", "Te", "Zn", "Te", "Zn", "Te", "Zn", "Te", "Te", "Cd", "Te", "Cd", "Te", "Cd", "Te", "Cd", "Zn", "Te", "Zn", "Te", "Zn", "Te", "Zn", "Te", "Te", "Cd", "Te", "Cd", "Te", "Cd", "Te", "Cd", "Zn", "Te", "Zn", "Te", "Zn", "Te", "Zn", "Te", "Te", "Cd", "Te", "Cd", "Te", "Cd", "Te", "Cd", "Zn", "Zn", "Te", "Zn", "Zn", "Te", "Te", "Te", "Te", "Te", "Cd", "Cd", "Cd", "Cd", "Te", "Te", "Te", "Te", "Te", "Zn", "Zn", "Te", "Zr", "Zr", "Zr", "Ni", "Ni", "Ni", "Zr", "Zr", "Zr", "Ni", "Ni", "Ni", "Ni", "Ni", "Ni", "Ni", "Ni", "Ni", "Ni", "Ni", "Ni", "Ni", "Ni", "Ni", "Zr", "Zr", "Ni", "Ni", "Zr", "Ni", "Zr", "Ni", "Zr", "Zr", "Ni", "Ni", "Ni", "Ni", "Ni", "Ni", "Ni", "Ni", "Ni", "Ni", "Ni", "Ni", "Ni", "Ni", "Ni", "Ni", "Ni", "Ni", "Ni", "Zr", "Zr", "Zr", "Zr", "Zr", "Zr", "Ni", "Ni", "Ni", "Ni", "Ni", "Ni", "Ni", "Ni", "Ni", "Ni", "Ni", "Ni", "Ni", "Ni", "Ni", "Ni", "Ni", "Ni", "Zr", "Zr", "Zr", "Zr", "Zr", "Zr", "Ni", "Ni", "Ni", "Ni", "Ni", "Ni", "Ni", "Ni", "Ni", "Ni", "Ni", "Ni"], "cartesian_positions_angstrom": [[1.412, 12.101, -17.253], [7.517, 5.725, -17.252], [3.044, 1.457, -17.173], [5.888, 7.832, -17.17], [1.424, 7.848, -17.183], [7.506, 1.473, -17.186], [1.411, 3.592, -17.192], [7.52, 9.968, -17.187], [5.88, 3.662, -17.141], [3.051, 10.037, -17.14], [2.996, 5.676, -17.129], [5.936, 12.052, -17.127], [0.726, 1.484, -16.072], [8.203, 7.86, -16.068], [8.232, 3.588, -16.058], [0.699, 9.963, -16.055], [0.643, 5.718, -16.008], [8.288, 12.096, -16.006], [5.218, 1.456, -15.724], [3.713, 7.832, -15.722], [3.711, 3.627, -15.527], [5.219, 10.002, -15.528], [5.026, 5.685, -15.441], [3.908, 12.062, -15.44], [1.516, 12.1, -14.616], [7.418, 5.724, -14.612], [2.927, 1.481, -14.541], [6.003, 7.861, -14.536], [7.72, 1.474, -14.472], [1.212, 7.849, -14.468], [3.018, 9.876, -14.452], [5.912, 3.497, -14.452], [1.34, 3.586, -14.461], [7.592, 9.964, -14.455], [6.251, 12.164, -14.352], [2.685, 5.782, -14.353], [4.993, 1.386, -13.173], [3.936, 7.762, -13.169], [4.636, 11.001, -13.104], [4.327, 4.658, -13.096], [1.275, 10.088, -12.607], [7.657, 3.712, -12.607], [7.921, 12.064, -12.419], [1.015, 5.685, -12.415], [1.36, 1.317, -12.412], [7.573, 7.694, -12.412], [4.457, 11.21, -10.249], [4.468, 4.829, -10.248], [2.328, 2.96, -10.066], [6.597, 9.344, -10.061], [8.518, 11.421, -9.801], [0.41, 5.037, -9.796], [1.998, 9.981, -9.752], [6.928, 3.602, -9.752], [-0.112, 0.144, -7.65], [6.686, 7.74, -7.806], [0.108, 6.522, -7.65], [6.617, 1.554, -7.87], [4.481, -0.108, -7.896], [2.311, 7.931, -7.871], [4.451, 6.269, -7.895], [2.242, 1.362, -7.804], [0.0, 11.288, -5.585], [6.702, 9.564, -5.585], [0.0, 4.912, -5.585], [6.702, 3.188, -5.585], [4.468, 11.288, -5.585], [2.234, 9.564, -5.585], [4.468, 4.912, -5.585], [2.234, 3.188, -5.585], [0.0, 0.0, -3.351], [6.702, 7.841, -3.351], [0.0, 6.376, -3.351], [6.702, 1.464, -3.351], [4.468, 0.0, -3.351], [2.234, 7.841, -3.351], [4.468, 6.376, -3.351], [2.234, 1.464, -3.351], [0.0, 11.288, -1.117], [6.702, 9.564, -1.117], [0.0, 4.912, -1.117], [6.702, 3.188, -1.117], [4.468, 11.288, -1.117], [2.234, 9.564, -1.117], [4.468, 4.912, -1.117], [2.234, 3.188, -1.117], [0.0, 0.0, 1.117], [6.702, 7.841, 1.117], [0.0, 6.376, 1.117], [6.702, 1.464, 1.117], [4.468, 0.0, 1.117], [2.234, 7.841, 1.117], [4.468, 6.376, 1.117], [2.234, 1.464, 1.117], [0.0, 11.288, 3.351], [6.702, 9.564, 3.351], [0.0, 4.912, 3.351], [6.702, 3.188, 3.351], [4.468, 11.288, 3.351], [2.234, 9.564, 3.351], [4.468, 4.912, 3.351], [2.234, 3.188, 3.351], [0.0, 0.0, 5.585], [6.702, 7.841, 5.585], [0.0, 6.376, 5.585], [6.702, 1.464, 5.585], [4.468, 0.0, 5.585], [2.234, 7.841, 5.585], [4.468, 6.376, 5.585], [2.234, 1.464, 5.585], [0.09, 11.188, 7.765], [6.688, 9.621, 7.744], [-0.107, 4.848, 7.778], [6.619, 3.008, 7.993], [4.439, 11.261, 7.786], [2.318, 9.359, 8.009], [4.503, 4.903, 7.79], [2.238, 3.312, 7.672], [0.016, 6.694, 9.589], [8.975, 0.285, 9.566], [2.328, 1.537, 9.858], [4.526, -0.035, 9.978], [4.36, 6.33, 10.009], [6.6, 7.854, 9.958], [6.788, 1.388, 10.388], [2.167, 7.82, 10.434], [5.112, 4.61, 11.924], [3.722, 11.148, 11.972], [5.955, 9.37, 12.193], [2.874, 2.963, 12.201], [7.104, 2.735, 13.228], [1.551, 9.679, 13.485], [7.564, 11.359, 13.516], [1.101, 1.029, 13.603], [8.107, 7.414, 13.78], [1.569, 4.919, 13.868], [4.38, 7.79, 14.339], [4.583, 10.996, 14.472], [5.322, 4.959, 14.542], [4.504, 1.151, 15.201], [1.7, 7.333, 15.68], [8.03, 5.062, 15.712], [7.976, 1.014, 15.751], [3.14, 9.521, 15.723], [6.367, 3.059, 15.753], [6.422, 7.254, 15.744], [7.901, 9.554, 15.789], [1.852, 11.852, 15.849], [1.948, 2.841, 15.858], [6.413, 11.692, 15.833], [3.302, 5.192, 15.845], [5.477, 9.478, 16.669], [4.171, 11.603, 16.874], [4.143, 7.348, 16.914], [5.594, 5.216, 16.938], [4.214, 3.116, 17.013], [1.096, 9.517, 17.204], [8.697, 3.072, 17.283], [5.774, 0.947, 17.269], [8.621, 7.321, 17.256], [8.665, 11.635, 17.302], [1.106, 5.204, 17.279], [1.022, 0.964, 17.45], [1.815, 7.361, 18.403], [3.44, 9.485, 18.408], [6.311, 7.407, 18.416], [7.943, 5.243, 18.44], [1.844, 11.603, 18.477], [3.444, 0.957, 18.437], [1.858, 3.09, 18.493], [6.338, 11.457, 18.478], [7.99, 9.455, 18.472], [3.433, 5.238, 18.457], [6.38, 3.168, 18.493], [7.891, 0.955, 18.552], [8.667, 3.102, 19.732], [8.644, 7.348, 19.69], [8.656, 11.587, 19.741], [1.123, 5.232, 19.706], [1.146, 9.469, 19.681], [1.144, 0.969, 19.812], [4.19, 3.095, 19.916], [4.176, 7.364, 19.907], [4.186, 11.588, 19.935], [5.589, 5.254, 19.924], [5.563, 9.455, 19.991], [5.604, 0.954, 19.895], [3.487, 5.233, 21.144], [3.471, 9.468, 21.156], [3.498, 0.968, 21.137], [6.288, 3.102, 21.156], [6.284, 7.349, 21.147], [6.292, 11.588, 21.162], [7.887, 5.234, 21.156], [7.894, 9.457, 21.169], [7.883, 0.971, 21.187], [1.898, 3.106, 21.181], [1.877, 7.353, 21.148], [1.896, 11.586, 21.181], [4.189, 3.096, 22.379], [4.179, 7.35, 22.377], [4.187, 11.597, 22.391], [5.589, 5.228, 22.381], [5.589, 9.467, 22.416], [5.586, 0.971, 22.378], [8.655, 3.102, 22.612], [8.65, 7.346, 22.641], [8.663, 11.592, 22.611], [1.111, 5.23, 22.609], [1.118, 9.465, 22.623], [1.128, 0.971, 22.638], [7.941, 5.224, 23.856], [7.952, 9.468, 23.864], [7.972, 0.974, 23.863], [1.819, 3.096, 23.863], [1.806, 7.346, 23.857], [1.833, 11.599, 23.863], [3.41, 5.224, 23.82], [3.414, 9.469, 23.844], [3.419, 0.97, 23.84], [6.358, 3.099, 23.836], [6.356, 7.341, 23.845], [6.367, 11.601, 23.828], [8.654, 3.098, 25.066], [8.631, 7.347, 25.139], [8.676, 11.6, 25.052], [1.098, 5.226, 25.049], [1.118, 9.47, 25.07], [1.146, 0.972, 25.141], [4.164, 3.093, 25.263], [4.174, 7.349, 25.256], [4.174, 11.599, 25.281], [5.598, 5.221, 25.283], [5.608, 9.467, 25.268], [5.598, 0.976, 25.253]]}, "structure_relaxed_in_r2scan": {"lattice_angstrom": [[8.936, 0.0, 0.0], [0.0, 12.753, 0.0], [-4.05, -0.491, 43.716]], "species": ["Ni", "Ni", "Zr", "Zr", "Ni", "Ni", "Ni", "Ni", "Zr", "Zr", "Zr", "Zr", "Ni", "Ni", "Ni", "Ni", "Ni", "Ni", "Ni", "Ni", "Ni", "Ni", "Ni", "Ni", "Zr", "Zr", "Ni", "Ni", "Zr", "Zr", "Ni", "Ni", "Zr", "Zr", "Ni", "Ni", "Te", "Te", "Zn", "Zn", "Te", "Te", "Zn", "Zn", "Te", "Te", "Te", "Te", "Cd", "Cd", "Te", "Te", "Cd", "Cd", "Zn", "Te", "Zn", "Te", "Zn", "Te", "Zn", "Te", "Te", "Cd", "Te", "Cd", "Te", "Cd", "Te", "Cd", "Zn", "Te", "Zn", "Te", "Zn", "Te", "Zn", "Te", "Te", "Cd", "Te", "Cd", "Te", "Cd", "Te", "Cd", "Zn", "Te", "Zn", "Te", "Zn", "Te", "Zn", "Te", "Te", "Cd", "Te", "Cd", "Te", "Cd", "Te", "Cd", "Zn", "Te", "Zn", "Te", "Zn", "Te", "Zn", "Te", "Te", "Cd", "Te", "Cd", "Te", "Cd", "Te", "Cd", "Zn", "Zn", "Te", "Zn", "Zn", "Te", "Te", "Te", "Te", "Te", "Cd", "Cd", "Cd", "Cd", "Te", "Te", "Te", "Te", "Te", "Zn", "Zn", "Te", "Zr", "Zr", "Zr", "Ni", "Ni", "Ni", "Zr", "Zr", "Zr", "Ni", "Ni", "Ni", "Ni", "Ni", "Ni", "Ni", "Ni", "Ni", "Ni", "Ni", "Ni", "Ni", "Ni", "Ni", "Zr", "Zr", "Ni", "Ni", "Zr", "Ni", "Zr", "Ni", "Zr", "Zr", "Ni", "Ni", "Ni", "Ni", "Ni", "Ni", "Ni", "Ni", "Ni", "Ni", "Ni", "Ni", "Ni", "Ni", "Ni", "Ni", "Ni", "Ni", "Ni", "Zr", "Zr", "Zr", "Zr", "Zr", "Zr", "Ni", "Ni", "Ni", "Ni", "Ni", "Ni", "Ni", "Ni", "Ni", "Ni", "Ni", "Ni", "Ni", "Ni", "Ni", "Ni", "Ni", "Ni", "Zr", "Zr", "Zr", "Zr", "Zr", "Zr", "Ni", "Ni", "Ni", "Ni", "Ni", "Ni", "Ni", "Ni", "Ni", "Ni", "Ni", "Ni"], "cartesian_positions_angstrom": [[1.426, 12.092, -17.246], [7.509, 5.716, -17.25], [3.046, 1.448, -17.188], [5.887, 7.824, -17.193], [1.416, 7.841, -17.191], [7.518, 1.466, -17.19], [1.416, 3.586, -17.201], [7.518, 9.961, -17.202], [5.884, 3.63, -17.169], [3.051, 10.003, -17.171], [2.995, 5.696, -17.152], [5.942, 12.07, -17.148], [0.727, 1.471, -16.08], [8.206, 7.847, -16.082], [8.222, 3.576, -16.058], [0.712, 9.951, -16.057], [0.647, 5.713, -16.009], [8.287, 12.088, -16.006], [5.245, 1.45, -15.73], [3.689, 7.826, -15.73], [3.707, 3.619, -15.604], [5.227, 9.994, -15.605], [5.041, 5.684, -15.503], [3.893, 12.059, -15.503], [1.504, 12.093, -14.628], [7.43, 5.718, -14.629], [2.952, 1.468, -14.565], [5.981, 7.843, -14.567], [7.748, 1.479, -14.464], [1.185, 7.854, -14.464], [3.016, 9.892, -14.48], [5.917, 3.517, -14.48], [1.344, 3.571, -14.5], [7.589, 9.944, -14.499], [6.254, 12.149, -14.355], [2.682, 5.775, -14.356], [4.998, 1.382, -13.192], [3.936, 7.76, -13.19], [4.647, 10.972, -13.147], [4.284, 4.595, -13.146], [1.31, 10.074, -12.595], [7.625, 3.7, -12.596], [7.884, 12.014, -12.416], [1.056, 5.635, -12.414], [1.394, 1.34, -12.41], [7.538, 7.716, -12.409], [4.476, 11.244, -10.227], [4.455, 4.866, -10.227], [2.339, 2.969, -10.067], [6.592, 9.349, -10.066], [8.521, 11.423, -9.78], [0.413, 5.045, -9.779], [2.02, 10.027, -9.758], [6.912, 3.651, -9.758], [-0.124, 0.16, -7.664], [6.689, 7.743, -7.788], [0.122, 6.537, -7.664], [6.608, 1.577, -7.866], [4.484, -0.108, -7.906], [2.325, 7.953, -7.867], [4.45, 6.268, -7.906], [2.244, 1.367, -7.787], [0.0, 11.288, -5.585], [6.702, 9.564, -5.585], [0.0, 4.912, -5.585], [6.702, 3.188, -5.585], [4.468, 11.288, -5.585], [2.234, 9.564, -5.585], [4.468, 4.912, -5.585], [2.234, 3.188, -5.585], [0.0, 0.0, -3.351], [6.702, 7.841, -3.351], [0.0, 6.376, -3.351], [6.702, 1.464, -3.351], [4.468, 0.0, -3.351], [2.234, 7.841, -3.351], [4.468, 6.376, -3.351], [2.234, 1.464, -3.351], [0.0, 11.288, -1.117], [6.702, 9.564, -1.117], [0.0, 4.912, -1.117], [6.702, 3.188, -1.117], [4.468, 11.288, -1.117], [2.234, 9.564, -1.117], [4.468, 4.912, -1.117], [2.234, 3.188, -1.117], [0.0, 0.0, 1.117], [6.702, 7.841, 1.117], [0.0, 6.376, 1.117], [6.702, 1.464, 1.117], [4.468, 0.0, 1.117], [2.234, 7.841, 1.117], [4.468, 6.376, 1.117], [2.234, 1.464, 1.117], [0.0, 11.288, 3.351], [6.702, 9.564, 3.351], [0.0, 4.912, 3.351], [6.702, 3.188, 3.351], [4.468, 11.288, 3.351], [2.234, 9.564, 3.351], [4.468, 4.912, 3.351], [2.234, 3.188, 3.351], [0.0, 0.0, 5.585], [6.702, 7.841, 5.585], [0.0, 6.376, 5.585], [6.702, 1.464, 5.585], [4.468, 0.0, 5.585], [2.234, 7.841, 5.585], [4.468, 6.376, 5.585], [2.234, 1.464, 5.585], [0.097, 11.186, 7.751], [6.685, 9.628, 7.768], [-0.106, 4.837, 7.758], [6.618, 2.998, 8.012], [4.439, 11.261, 7.768], [2.328, 9.36, 8.017], [4.505, 4.882, 7.754], [2.236, 3.299, 7.714], [0.011, 6.694, 9.571], [8.983, 0.292, 9.558], [2.344, 1.512, 9.871], [4.563, -0.072, 10.016], [4.332, 6.292, 10.0], [6.593, 7.826, 9.924], [6.8, 1.386, 10.356], [2.171, 7.802, 10.375], [5.147, 4.608, 11.894], [3.719, 11.119, 11.965], [5.944, 9.312, 12.201], [2.886, 2.965, 12.219], [7.144, 2.777, 13.274], [1.495, 9.758, 13.61], [7.489, 11.355, 13.483], [1.116, 0.998, 13.631], [8.091, 7.403, 13.76], [1.592, 4.915, 13.8], [4.359, 7.784, 14.366], [4.619, 10.958, 14.492], [5.274, 4.893, 14.559], [4.48, 1.129, 15.206], [1.663, 7.314, 15.69], [8.039, 5.094, 15.737], [8.015, 1.032, 15.775], [3.161, 9.525, 15.757], [6.408, 3.07, 15.791], [6.402, 7.262, 15.76], [7.907, 9.547, 15.808], [1.88, 11.88, 15.924], [1.943, 2.901, 15.892], [6.442, 11.709, 15.847], [3.284, 5.205, 15.857], [5.506, 9.49, 16.726], [4.19, 11.625, 16.929], [4.113, 7.373, 16.933], [5.604, 5.229, 16.972], [4.228, 3.124, 17.007], [1.096, 9.513, 17.23], [8.692, 3.08, 17.314], [5.779, 0.977, 17.238], [8.628, 7.327, 17.291], [8.656, 11.641, 17.309], [1.102, 5.208, 17.314], [1.022, 0.987, 17.472], [1.82, 7.365, 18.422], [3.44, 9.489, 18.426], [6.313, 7.398, 18.44], [7.933, 5.246, 18.468], [1.843, 11.616, 18.506], [3.439, 0.992, 18.447], [1.855, 3.103, 18.517], [6.343, 11.506, 18.502], [7.972, 9.466, 18.477], [3.44, 5.238, 18.473], [6.376, 3.153, 18.511], [7.902, 0.964, 18.575], [8.666, 3.106, 19.765], [8.64, 7.354, 19.728], [8.653, 11.593, 19.763], [1.122, 5.234, 19.745], [1.139, 9.477, 19.714], [1.137, 0.974, 19.83], [4.185, 3.102, 19.931], [4.172, 7.367, 19.911], [4.176, 11.606, 19.923], [5.59, 5.25, 19.931], [5.564, 9.465, 19.987], [5.593, 0.967, 19.926], [3.488, 5.235, 21.154], [3.469, 9.477, 21.153], [3.494, 0.974, 21.148], [6.284, 3.105, 21.173], [6.283, 7.354, 21.15], [6.285, 11.594, 21.168], [7.881, 5.229, 21.165], [7.887, 9.47, 21.171], [7.875, 0.976, 21.195], [1.902, 3.107, 21.192], [1.881, 7.353, 21.149], [1.895, 11.598, 21.186], [4.189, 3.101, 22.393], [4.178, 7.354, 22.38], [4.186, 11.6, 22.392], [5.589, 5.232, 22.391], [5.585, 9.47, 22.409], [5.584, 0.973, 22.392], [8.652, 3.105, 22.614], [8.648, 7.349, 22.62], [8.661, 11.598, 22.608], [1.11, 5.232, 22.599], [1.121, 9.472, 22.606], [1.124, 0.974, 22.631], [7.939, 5.227, 23.847], [7.957, 9.471, 23.848], [7.967, 0.976, 23.857], [1.814, 3.098, 23.855], [1.807, 7.352, 23.839], [1.831, 11.602, 23.854], [3.406, 5.225, 23.812], [3.414, 9.477, 23.832], [3.416, 0.973, 23.833], [6.355, 3.102, 23.834], [6.353, 7.349, 23.833], [6.366, 11.599, 23.82], [8.642, 3.104, 25.068], [8.631, 7.349, 25.1], [8.672, 11.601, 25.046], [1.098, 5.228, 25.039], [1.128, 9.477, 25.063], [1.142, 0.973, 25.11], [4.166, 3.096, 25.242], [4.17, 7.351, 25.229], [4.18, 11.6, 25.259], [5.59, 5.224, 25.257], [5.603, 9.471, 25.243], [5.599, 0.975, 25.231]]}}, {"contact_face": "(0001)", "contact_strains_percent": [-2.1, -3.2], "area_angstrom2": 114.0, "formula": "Cd24Ni120Te53Zn27Zr42", "electron_barrier_eV": 0.23, "hole_barrier_eV": 1.24, "interface_energy_J_per_m2": 0.92, "rough_electron_barriers_at_the_semiconductors_upper_and_lower_faces_from_the_field_in_its_middle_eV": [0.38, 0.09], "k_mesh": [4, 2, 1], "largest_force_eV_per_angstrom": 0.083, "relaxation_settled": true, "thickest_mixed_layer_angstrom": 0.3, "contact_atoms": 162, "contact_atoms_over_3.6_angstrom_from_the_semiconductors": 120, "structure_from_the_learned_potential": {"lattice_angstrom": [[-8.936, 0.0, 0.0], [-4.468, -12.753, 0.0], [-0.013, -3.503, 46.665]], "species": ["Zr", "Zr", "Zr", "Zr", "Zr", "Ni", "Ni", "Ni", "Ni", "Ni", "Ni", "Ni", "Ni", "Ni", "Ni", "Ni", "Ni", "Ni", "Ni", "Ni", "Ni", "Ni", "Ni", "Ni", "Ni", "Ni", "Ni", "Ni", "Ni", "Ni", "Ni", "Ni", "Ni", "Ni", "Ni", "Zr", "Zr", "Zr", "Zr", "Zr", "Zn", "Te", "Zn", "Zn", "Te", "Te", "Te", "Zr", "Te", "Te", "Te", "Te", "Te", "Cd", "Cd", "Cd", "Cd", "Zn", "Te", "Zn", "Te", "Zn", "Te", "Zn", "Te", "Te", "Cd", "Te", "Cd", "Te", "Cd", "Te", "Cd", "Zn", "Te", "Zn", "Te", "Zn", "Te", "Zn", "Te", "Te", "Cd", "Te", "Cd", "Te", "Cd", "Te", "Cd", "Zn", "Te", "Zn", "Te", "Zn", "Te", "Zn", "Te", "Te", "Cd", "Te", "Cd", "Te", "Cd", "Te", "Cd", "Zn", "Te", "Zn", "Te", "Zn", "Te", "Zn", "Te", "Te", "Cd", "Te", "Cd", "Te", "Cd", "Te", "Cd", "Zn", "Zn", "Zn", "Te", "Te", "Zn", "Te", "Te", "Cd", "Te", "Te", "Te", "Cd", "Te", "Cd", "Cd", "Te", "Zr", "Te", "Zn", "Te", "Te", "Zn", "Zn", "Zn", "Zr", "Zr", "Zr", "Zr", "Zr", "Ni", "Ni", "Ni", "Ni", "Ni", "Ni", "Ni", "Ni", "Ni", "Ni", "Ni", "Ni", "Ni", "Ni", "Ni", "Ni", "Ni", "Ni", "Ni", "Ni", "Ni", "Ni", "Ni", "Ni", "Ni", "Ni", "Ni", "Ni", "Ni", "Ni", "Zr", "Zr", "Zr", "Zr", "Zr", "Ni", "Ni", "Ni", "Ni", "Ni", "Ni", "Ni", "Ni", "Ni", "Ni", "Ni", "Ni", "Ni", "Ni", "Ni", "Zr", "Zr", "Zr", "Zr", "Zr", "Ni", "Ni", "Ni", "Ni", "Ni", "Ni", "Ni", "Ni", "Ni", "Ni", "Ni", "Ni", "Ni", "Ni", "Ni", "Zr", "Zr", "Zr", "Zr", "Zr", "Ni", "Ni", "Ni", "Ni", "Ni", "Ni", "Ni", "Ni", "Ni", "Ni", "Ni", "Ni", "Ni", "Ni", "Ni", "Zr", "Zr", "Zr", "Zr", "Zr", "Ni", "Ni", "Ni", "Ni", "Ni", "Ni", "Ni", "Ni", "Ni", "Ni", "Ni", "Ni", "Ni", "Ni", "Ni", "Zr", "Zr", "Zr", "Zr", "Zr"], "cartesian_positions_angstrom": [[-10.964, -6.242, -17.065], [-6.491, -3.672, -17.038], [-2.044, -1.12, -17.006], [-6.512, -8.802, -16.984], [-10.977, -11.336, -16.95], [-1.964, -3.694, -16.972], [-8.742, -2.463, -16.942], [-8.755, -4.907, -16.928], [-8.779, -7.552, -16.904], [-4.299, -5.019, -16.905], [-8.783, -10.014, -16.862], [-6.443, -6.236, -16.883], [-4.3, -7.464, -16.871], [-4.307, -2.346, -16.869], [-4.31, -10.122, -16.834], [-10.91, -8.785, -16.836], [-8.779, -12.656, -16.83], [-6.455, -11.343, -16.825], [-13.241, -12.565, -16.825], [-6.438, -1.132, -16.82], [-1.182, -2.528, -14.984], [-10.177, -4.94, -14.919], [-8.091, -8.756, -14.861], [-7.997, -3.712, -14.876], [-5.707, -4.97, -14.826], [-3.559, -6.239, -14.815], [-5.717, -10.12, -14.768], [-5.694, -7.42, -14.784], [-3.584, -1.112, -14.77], [-12.506, -11.367, -14.758], [-10.256, -7.479, -14.782], [-5.756, -12.633, -14.737], [-10.212, -10.001, -14.714], [-10.225, -12.63, -14.706], [-5.751, -2.413, -14.704], [-3.478, -3.67, -14.7], [-3.546, -8.81, -14.632], [-7.983, -6.259, -14.646], [-7.993, -1.167, -14.622], [-8.001, -11.299, -14.548], [-6.616, -8.586, -12.958], [-1.972, -1.667, -12.897], [-9.33, -8.58, -12.8], [-4.955, -1.089, -12.727], [-2.06, -5.865, -12.736], [-6.701, -3.914, -12.684], [-11.062, -11.224, -12.658], [-4.936, -6.204, -12.606], [-6.042, -11.051, -12.274], [-8.917, -7.852, -10.147], [-4.508, -1.377, -10.06], [-4.487, -7.72, -10.076], [-8.788, -1.245, -10.038], [-11.199, -9.507, -10.074], [-6.698, -9.524, -9.918], [-6.737, -3.022, -9.695], [-2.109, -2.783, -9.708], [-8.991, -6.417, -7.809], [-11.18, -11.223, -7.864], [-4.444, -6.374, -7.772], [-6.685, -11.309, -7.797], [-4.492, 0.076, -7.768], [-6.725, -5.003, -7.807], [-8.896, 0.004, -7.754], [-2.234, -4.896, -7.887], [-8.936, -7.841, -5.585], [-11.169, -9.564, -5.585], [-4.468, -7.841, -5.585], [-6.702, -9.564, -5.585], [-4.468, -1.464, -5.585], [-6.702, -3.188, -5.585], [-8.936, -1.464, -5.585], [-2.234, -3.188, -5.585], [-8.936, -6.376, -3.351], [-11.169, -11.288, -3.351], [-4.468, -6.376, -3.351], [-6.702, -11.288, -3.351], [-4.468, 0.0, -3.351], [-6.702, -4.912, -3.351], [-8.936, 0.0, -3.351], [-2.234, -4.912, -3.351], [-8.936, -7.841, -1.117], [-11.169, -9.564, -1.117], [-4.468, -7.841, -1.117], [-6.702, -9.564, -1.117], [-4.468, -1.464, -1.117], [-6.702, -3.188, -1.117], [-8.936, -1.464, -1.117], [-2.234, -3.188, -1.117], [-8.936, -6.376, 1.117], [-11.169, -11.288, 1.117], [-4.468, -6.376, 1.117], [-6.702, -11.288, 1.117], [-4.468, 0.0, 1.117], [-6.702, -4.912, 1.117], [-8.936, 0.0, 1.117], [-2.234, -4.912, 1.117], [-8.936, -7.841, 3.351], [-11.169, -9.564, 3.351], [-4.468, -7.841, 3.351], [-6.702, -9.564, 3.351], [-4.468, -1.464, 3.351], [-6.702, -3.188, 3.351], [-8.936, -1.464, 3.351], [-2.234, -3.188, 3.351], [-8.936, -6.376, 5.585], [-11.169, -11.288, 5.585], [-4.468, -6.376, 5.585], [-6.702, -11.288, 5.585], [-4.468, 0.0, 5.585], [-6.702, -4.912, 5.585], [-8.936, 0.0, 5.585], [-2.234, -4.912, 5.585], [-8.946, -7.846, 7.798], [-11.162, -9.609, 7.848], [-4.454, -7.887, 7.795], [-6.704, -9.569, 7.796], [-4.484, -1.468, 7.8], [-6.685, -3.237, 7.848], [-8.914, -1.485, 7.804], [-2.238, -3.152, 7.768], [-8.975, -12.638, 9.893], [-8.966, -6.236, 9.9], [-4.49, -12.756, 9.999], [-2.3, -4.884, 10.001], [-6.602, -5.004, 10.084], [-4.371, -6.514, 10.049], [-6.711, -11.275, 10.08], [-11.214, -11.293, 10.149], [-6.734, -9.167, 11.944], [-9.026, -1.769, 12.048], [-9.117, -7.736, 12.049], [-4.507, -1.276, 12.261], [-6.608, -3.252, 12.263], [-4.21, -8.075, 12.254], [-2.336, -3.465, 12.406], [-10.927, -9.96, 12.715], [-4.312, -4.618, 14.282], [-9.557, -12.185, 14.481], [-12.473, -12.026, 14.634], [-9.603, -7.262, 14.624], [-8.044, -4.638, 14.621], [-7.645, -10.029, 14.666], [-0.692, -1.932, 14.672], [-3.552, -7.401, 14.753], [-3.408, -1.91, 14.793], [-11.021, -9.696, 16.466], [-2.041, -4.631, 16.443], [-6.49, -7.22, 16.526], [-6.511, -12.304, 16.561], [-6.511, -2.094, 16.551], [-8.732, -8.498, 16.626], [-4.309, -5.896, 16.612], [-4.323, -3.391, 16.616], [-10.938, -7.198, 16.62], [-8.77, -3.305, 16.636], [-4.339, -0.736, 16.651], [-8.769, -5.989, 16.639], [-8.745, -0.798, 16.682], [-6.5, -4.657, 16.663], [-10.954, -12.28, 16.7], [-1.984, -2.068, 16.704], [-8.798, -11.04, 16.73], [-4.305, -8.496, 16.752], [-4.302, -10.957, 16.771], [-6.43, -9.74, 16.796], [-3.583, -4.635, 18.707], [-10.198, -8.414, 18.729], [-10.202, -5.962, 18.713], [-8.068, -7.194, 18.725], [-5.726, -5.86, 18.724], [-5.729, -3.422, 18.723], [-1.266, -3.317, 18.734], [-8.072, -2.089, 18.744], [-10.211, -11.053, 18.763], [-5.738, -0.754, 18.76], [-8.068, -12.292, 18.774], [-1.264, -0.867, 18.786], [-3.584, -9.735, 18.8], [-5.728, -10.961, 18.82], [-5.731, -8.512, 18.807], [-3.521, -7.175, 18.848], [-3.533, -2.101, 18.86], [-8.001, -4.644, 18.855], [-12.474, -12.287, 18.937], [-7.998, -9.729, 18.936], [-4.326, -5.832, 20.975], [-8.795, -3.291, 20.98], [-4.327, -0.744, 20.995], [-4.327, -10.932, 21.026], [-8.796, -8.372, 20.998], [-4.324, -8.528, 20.998], [-8.796, -5.978, 20.977], [-4.326, -3.435, 20.983], [-8.799, -0.896, 21.012], [-8.797, -11.096, 21.009], [-10.885, -7.181, 20.977], [-6.419, -4.632, 20.976], [-1.956, -2.093, 20.992], [-10.879, -12.288, 21.01], [-6.413, -9.735, 21.024], [-6.518, -7.175, 20.978], [-2.052, -4.638, 20.962], [-6.518, -2.091, 20.977], [-6.52, -12.297, 21.007], [-10.979, -9.73, 20.988], [-8.085, -7.182, 23.171], [-3.616, -4.633, 23.166], [-8.082, -2.088, 23.181], [-8.088, -12.292, 23.189], [-3.618, -9.736, 23.18], [-5.725, -5.839, 23.168], [-1.258, -3.296, 23.17], [-5.727, -0.749, 23.183], [-5.725, -10.947, 23.194], [-10.192, -8.39, 23.172], [-5.726, -8.523, 23.176], [-10.194, -5.971, 23.165], [-5.727, -3.423, 23.176], [-1.258, -0.881, 23.19], [-10.194, -11.081, 23.182], [-3.529, -7.181, 23.166], [-7.997, -4.633, 23.17], [-3.53, -2.089, 23.181], [-12.465, -12.292, 23.191], [-7.998, -9.737, 23.182], [-4.322, -5.838, 25.354], [-8.789, -3.292, 25.368], [-4.322, -0.75, 25.378], [-4.32, -10.95, 25.373], [-8.788, -8.39, 25.353], [-4.321, -8.526, 25.353], [-8.788, -5.968, 25.358], [-4.322, -3.421, 25.374], [-8.789, -0.877, 25.381], [-8.79, -11.083, 25.364], [-10.898, -7.181, 25.349], [-6.432, -4.63, 25.367], [-1.966, -2.085, 25.377], [-10.9, -12.292, 25.376], [-6.427, -9.737, 25.364], [-6.515, -7.18, 25.357], [-2.05, -4.63, 25.362], [-6.518, -2.086, 25.381], [-6.517, -12.292, 25.379], [-10.985, -9.738, 25.358], [-8.096, -7.182, 27.522], [-3.633, -4.631, 27.552], [-8.095, -2.083, 27.577], [-8.099, -12.297, 27.556], [-3.64, -9.739, 27.53], [-5.72, -5.822, 27.542], [-1.249, -3.281, 27.558], [-5.724, -0.743, 27.574], [-5.72, -10.943, 27.558], [-10.182, -8.379, 27.51], [-5.722, -8.54, 27.534], [-10.187, -5.976, 27.525], [-5.721, -3.426, 27.579], [-1.255, -0.888, 27.567], [-10.186, -11.101, 27.534], [-3.538, -7.18, 27.539], [-7.991, -4.621, 27.566], [-3.53, -2.09, 27.586], [-12.466, -12.295, 27.58], [-7.994, -9.744, 27.545]]}, "structure_relaxed_in_r2scan": {"lattice_angstrom": [[-8.936, 0.0, 0.0], [-4.468, -12.753, 0.0], [-0.014, -3.496, 46.63]], "species": ["Zr", "Zr", "Zr", "Zr", "Zr", "Ni", "Ni", "Ni", "Ni", "Ni", "Ni", "Ni", "Ni", "Ni", "Ni", "Ni", "Ni", "Ni", "Ni", "Ni", "Ni", "Ni", "Ni", "Ni", "Ni", "Ni", "Ni", "Ni", "Ni", "Ni", "Ni", "Ni", "Ni", "Ni", "Ni", "Zr", "Zr", "Zr", "Zr", "Zr", "Zn", "Te", "Zn", "Zn", "Te", "Te", "Te", "Zr", "Te", "Te", "Te", "Te", "Te", "Cd", "Cd", "Cd", "Cd", "Zn", "Te", "Zn", "Te", "Zn", "Te", "Zn", "Te", "Te", "Cd", "Te", "Cd", "Te", "Cd", "Te", "Cd", "Zn", "Te", "Zn", "Te", "Zn", "Te", "Zn", "Te", "Te", "Cd", "Te", "Cd", "Te", "Cd", "Te", "Cd", "Zn", "Te", "Zn", "Te", "Zn", "Te", "Zn", "Te", "Te", "Cd", "Te", "Cd", "Te", "Cd", "Te", "Cd", "Zn", "Te", "Zn", "Te", "Zn", "Te", "Zn", "Te", "Te", "Cd", "Te", "Cd", "Te", "Cd", "Te", "Cd", "Zn", "Zn", "Zn", "Te", "Te", "Zn", "Te", "Te", "Cd", "Te", "Te", "Te", "Cd", "Te", "Cd", "Cd", "Te", "Zr", "Te", "Zn", "Te", "Te", "Zn", "Zn", "Zn", "Zr", "Zr", "Zr", "Zr", "Zr", "Ni", "Ni", "Ni", "Ni", "Ni", "Ni", "Ni", "Ni", "Ni", "Ni", "Ni", "Ni", "Ni", "Ni", "Ni", "Ni", "Ni", "Ni", "Ni", "Ni", "Ni", "Ni", "Ni", "Ni", "Ni", "Ni", "Ni", "Ni", "Ni", "Ni", "Zr", "Zr", "Zr", "Zr", "Zr", "Ni", "Ni", "Ni", "Ni", "Ni", "Ni", "Ni", "Ni", "Ni", "Ni", "Ni", "Ni", "Ni", "Ni", "Ni", "Zr", "Zr", "Zr", "Zr", "Zr", "Ni", "Ni", "Ni", "Ni", "Ni", "Ni", "Ni", "Ni", "Ni", "Ni", "Ni", "Ni", "Ni", "Ni", "Ni", "Zr", "Zr", "Zr", "Zr", "Zr", "Ni", "Ni", "Ni", "Ni", "Ni", "Ni", "Ni", "Ni", "Ni", "Ni", "Ni", "Ni", "Ni", "Ni", "Ni", "Zr", "Zr", "Zr", "Zr", "Zr", "Ni", "Ni", "Ni", "Ni", "Ni", "Ni", "Ni", "Ni", "Ni", "Ni", "Ni", "Ni", "Ni", "Ni", "Ni", "Zr", "Zr", "Zr", "Zr", "Zr"], "cartesian_positions_angstrom": [[-10.959, -6.251, -17.06], [-6.494, -3.674, -17.04], [-2.043, -1.128, -17.029], [-6.511, -8.809, -16.986], [-10.98, -11.346, -16.938], [-1.964, -3.704, -16.978], [-8.748, -2.474, -16.965], [-8.757, -4.909, -16.938], [-8.78, -7.562, -16.904], [-4.293, -5.028, -16.914], [-8.79, -10.017, -16.866], [-6.436, -6.239, -16.873], [-4.303, -7.467, -16.871], [-4.301, -2.363, -16.871], [-4.309, -10.13, -16.84], [-10.907, -8.799, -16.85], [-8.778, -12.672, -16.854], [-6.449, -11.344, -16.844], [-13.24, -12.564, -16.858], [-6.427, -1.143, -16.84], [-1.189, -2.515, -15.016], [-10.183, -4.967, -14.934], [-8.067, -8.766, -14.867], [-7.992, -3.713, -14.896], [-5.683, -4.965, -14.846], [-3.55, -6.246, -14.821], [-5.726, -10.128, -14.752], [-5.682, -7.439, -14.762], [-3.556, -1.115, -14.778], [-12.498, -11.391, -14.768], [-10.26, -7.506, -14.795], [-5.762, -12.65, -14.812], [-10.203, -10.028, -14.701], [-10.213, -12.645, -14.714], [-5.746, -2.429, -14.697], [-3.454, -3.668, -14.688], [-3.54, -8.834, -14.652], [-7.984, -6.263, -14.654], [-8.004, -1.169, -14.666], [-7.993, -11.31, -14.574], [-6.612, -8.58, -12.953], [-1.935, -1.68, -12.898], [-9.298, -8.6, -12.819], [-4.921, -1.084, -12.755], [-2.029, -5.95, -12.746], [-6.723, -3.929, -12.697], [-11.082, -11.251, -12.641], [-4.933, -6.192, -12.635], [-6.175, -11.047, -12.228], [-8.955, -7.827, -10.113], [-4.511, -1.362, -10.058], [-4.476, -7.702, -10.046], [-8.799, -1.252, -10.02], [-11.212, -9.514, -10.134], [-6.712, -9.457, -9.942], [-6.726, -3.006, -9.686], [-2.129, -2.772, -9.727], [-9.003, -6.416, -7.824], [-11.186, -11.21, -7.862], [-4.428, -6.361, -7.783], [-6.685, -11.283, -7.802], [-4.496, 0.092, -7.79], [-6.723, -4.999, -7.792], [-8.899, 0.013, -7.767], [-2.228, -4.868, -7.871], [-8.936, -7.841, -5.585], [-11.169, -9.564, -5.585], [-4.468, -7.841, -5.585], [-6.702, -9.564, -5.585], [-4.468, -1.464, -5.585], [-6.702, -3.188, -5.585], [-8.936, -1.464, -5.585], [-2.234, -3.188, -5.585], [-8.936, -6.376, -3.351], [-11.169, -11.288, -3.351], [-4.468, -6.376, -3.351], [-6.702, -11.288, -3.351], [-4.468, 0.0, -3.351], [-6.702, -4.912, -3.351], [-8.936, 0.0, -3.351], [-2.234, -4.912, -3.351], [-8.936, -7.841, -1.117], [-11.169, -9.564, -1.117], [-4.468, -7.841, -1.117], [-6.702, -9.564, -1.117], [-4.468, -1.464, -1.117], [-6.702, -3.188, -1.117], [-8.936, -1.464, -1.117], [-2.234, -3.188, -1.117], [-8.936, -6.376, 1.117], [-11.169, -11.288, 1.117], [-4.468, -6.376, 1.117], [-6.702, -11.288, 1.117], [-4.468, 0.0, 1.117], [-6.702, -4.912, 1.117], [-8.936, 0.0, 1.117], [-2.234, -4.912, 1.117], [-8.936, -7.841, 3.351], [-11.169, -9.564, 3.351], [-4.468, -7.841, 3.351], [-6.702, -9.564, 3.351], [-4.468, -1.464, 3.351], [-6.702, -3.188, 3.351], [-8.936, -1.464, 3.351], [-2.234, -3.188, 3.351], [-8.936, -6.376, 5.585], [-11.169, -11.288, 5.585], [-4.468, -6.376, 5.585], [-6.702, -11.288, 5.585], [-4.468, 0.0, 5.585], [-6.702, -4.912, 5.585], [-8.936, 0.0, 5.585], [-2.234, -4.912, 5.585], [-8.954, -7.844, 7.786], [-11.173, -9.619, 7.891], [-4.463, -7.888, 7.78], [-6.716, -9.571, 7.832], [-4.482, -1.446, 7.799], [-6.682, -3.22, 7.865], [-8.915, -1.473, 7.795], [-2.242, -3.137, 7.794], [-8.988, -12.617, 9.927], [-8.966, -6.215, 9.903], [-4.476, -12.73, 10.014], [-2.317, -4.88, 10.0], [-6.604, -4.979, 10.071], [-4.385, -6.518, 10.061], [-6.711, -11.252, 10.11], [-11.213, -11.255, 10.187], [-6.731, -9.104, 11.978], [-9.057, -1.768, 12.019], [-9.11, -7.7, 12.033], [-4.535, -1.276, 12.281], [-6.639, -3.24, 12.298], [-4.194, -8.062, 12.241], [-2.329, -3.475, 12.448], [-10.869, -9.903, 12.888], [-4.272, -4.631, 14.297], [-9.607, -12.175, 14.506], [-12.551, -12.159, 14.704], [-9.588, -7.268, 14.634], [-8.044, -4.617, 14.604], [-7.624, -10.034, 14.697], [-0.707, -1.956, 14.684], [-3.563, -7.381, 14.763], [-3.404, -1.919, 14.813], [-11.02, -9.684, 16.424], [-2.032, -4.646, 16.469], [-6.489, -7.228, 16.57], [-6.511, -12.304, 16.569], [-6.51, -2.099, 16.58], [-8.734, -8.503, 16.636], [-4.3, -5.909, 16.642], [-4.312, -3.4, 16.629], [-10.932, -7.191, 16.626], [-8.768, -3.331, 16.652], [-4.348, -0.738, 16.648], [-8.761, -5.994, 16.648], [-8.745, -0.837, 16.723], [-6.492, -4.672, 16.649], [-10.954, -12.262, 16.715], [-1.996, -2.089, 16.725], [-8.823, -11.029, 16.75], [-4.303, -8.502, 16.753], [-4.286, -10.972, 16.791], [-6.426, -9.749, 16.825], [-3.586, -4.637, 18.724], [-10.196, -8.423, 18.734], [-10.193, -5.97, 18.729], [-8.066, -7.2, 18.751], [-5.718, -5.863, 18.745], [-5.724, -3.427, 18.742], [-1.256, -3.317, 18.751], [-8.07, -2.097, 18.777], [-10.212, -11.059, 18.789], [-5.732, -0.753, 18.776], [-8.067, -12.291, 18.783], [-1.263, -0.876, 18.801], [-3.586, -9.742, 18.81], [-5.73, -10.968, 18.838], [-5.718, -8.526, 18.825], [-3.517, -7.184, 18.851], [-3.533, -2.102, 18.873], [-7.984, -4.65, 18.841], [-12.477, -12.294, 18.948], [-7.991, -9.727, 18.942], [-4.323, -5.837, 20.97], [-8.791, -3.298, 20.975], [-4.326, -0.744, 20.997], [-4.327, -10.938, 21.034], [-8.798, -8.38, 21.002], [-4.32, -8.533, 20.995], [-8.792, -5.98, 20.968], [-4.323, -3.44, 20.985], [-8.796, -0.897, 21.021], [-8.798, -11.098, 21.01], [-10.881, -7.186, 20.969], [-6.416, -4.636, 20.974], [-1.95, -2.096, 20.994], [-10.88, -12.293, 21.014], [-6.411, -9.74, 21.029], [-6.517, -7.18, 20.976], [-2.05, -4.642, 20.952], [-6.514, -2.094, 20.977], [-6.522, -12.3, 21.007], [-10.982, -9.734, 20.979], [-8.089, -7.184, 23.158], [-3.616, -4.635, 23.157], [-8.086, -2.09, 23.173], [-8.091, -12.292, 23.182], [-3.621, -9.737, 23.173], [-5.72, -5.837, 23.157], [-1.254, -3.298, 23.158], [-5.725, -0.748, 23.176], [-5.723, -10.949, 23.192], [-10.19, -8.391, 23.161], [-5.721, -8.529, 23.17], [-10.19, -5.975, 23.15], [-5.723, -3.426, 23.169], [-1.255, -0.886, 23.187], [-10.192, -11.085, 23.171], [-3.526, -7.182, 23.154], [-7.992, -4.634, 23.162], [-3.527, -2.09, 23.178], [-12.461, -12.294, 23.197], [-7.994, -9.737, 23.183], [-4.323, -5.838, 25.335], [-8.792, -3.291, 25.35], [-4.326, -0.749, 25.365], [-4.324, -10.948, 25.368], [-8.792, -8.392, 25.338], [-4.323, -8.53, 25.34], [-8.79, -5.973, 25.336], [-4.325, -3.425, 25.358], [-8.792, -0.88, 25.371], [-8.794, -11.086, 25.35], [-10.893, -7.184, 25.328], [-6.425, -4.632, 25.35], [-1.963, -2.087, 25.361], [-10.896, -12.293, 25.366], [-6.424, -9.738, 25.357], [-6.518, -7.181, 25.328], [-2.054, -4.631, 25.336], [-6.521, -2.088, 25.358], [-6.522, -12.295, 25.362], [-10.988, -9.74, 25.331], [-8.092, -7.185, 27.491], [-3.637, -4.632, 27.523], [-8.092, -2.083, 27.553], [-8.102, -12.294, 27.538], [-3.638, -9.74, 27.513], [-5.718, -5.826, 27.513], [-1.248, -3.28, 27.524], [-5.729, -0.746, 27.555], [-5.721, -10.943, 27.542], [-10.184, -8.385, 27.484], [-5.718, -8.541, 27.512], [-10.184, -5.982, 27.492], [-5.724, -3.426, 27.556], [-1.255, -0.888, 27.546], [-10.188, -11.098, 27.506], [-3.536, -7.18, 27.512], [-7.989, -4.623, 27.535], [-3.532, -2.087, 27.565], [-12.468, -12.295, 27.561], [-7.991, -9.744, 27.527]]}}], "notes_on_the_results": {"notes": ["at electron barriers under 0.16 eV the Fermi level is inside r²SCAN's own conduction band, whose electrons may hold the barrier up", "the search could add or remove atoms at the chemical potentials given, as if from a reservoir, and the interface energy includes what that gained; had the two crystals been their only source, with pure elements left over or the alloy's proportions shifted, the same cells would give 1.26 J/m², or less if those elements reacted in turn"]}, "run_times": ["structure search with the learned potential PET-MAD, 2 runs (235 to 266 atoms): 1,183 to 1,324 s each on 16 vCPUs (AMD EPYC, Intel Xeon).", "r²SCAN relaxation in our DFT code, 2 runs (235 to 266 atoms): 364 to 575 s each on 60 vCPUs (AMD EPYC, Intel Xeon).", "r²SCAN single point in our DFT code (235 atoms): 1,416 s on 60 vCPUs (AMD EPYC).", "r²SCAN single point in our DFT code (266 atoms): 658 s on 60 vCPUs (Intel Xeon)."]}